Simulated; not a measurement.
{"formula": "Li6Ho(BO3)3", "space_group": "P2_1/c", "property": "point defect", "of": {"defect": "Cr on Li's site", "site_is_one_of": [["Li", "4e", 0.0459, 0.03, 0.1705], ["Li", "4e", 0.0609, 0.7049, 0.0457], ["Li", "4e", 0.1936, 0.5347, 0.0557], ["Li", "4e", 0.2154, 0.2058, 0.8657], ["Li", "4e", 0.3643, 0.0531, 0.9166], ["Li", "4e", 0.4291, 0.0037, 0.3236]]}, "method": {"name": "r²SCAN supercell at one k-point, searched from several starting structures in PBEsol, corrected for its size, and set against HSE06's band edges", "program": "VASP 6.6.1, with our DFT code for the band edges and the permittivity, and pydefect 0.10.1 for the correction", "known_error": "Twenty-nine levels of Ti to Cu, nearly all in tetrahedral semiconductors, were 0.2 eV from measured ones on average, but both in gaps of over 3.5 eV were 0.8 too high; formation energies were 0.5 eV off for Schottky and Frenkel pairs, nearly all in halides, and a like calculation of neutral oxygen vacancies was 0.8 eV off."}, "notes": ["Only the nearest neighbours are listed, so longer bonds may be left out.", "The remaining notes are on the crystal's structure and ground state.", "Ho is calculated as trivalent, with its 4f electrons held in the core, so their moment and levels are left out. Its PAW file is pslibrary's, regenerated with an added f projector that was set by agreement with VASP.", "The gap in r²SCAN is usually too narrow, but the 4f levels that are left out, above all Pr's and Tb's, can really lie inside a wide gap, and make the real one narrower still."], "caution": "Some of these results are doubtful; see the notes after them.", "values": {"stable_charges": null, "transition_levels": null, "formation_energy_with_fermi_level_at_valence_band_top_eV": null, "formation_energy_with_fermi_level_in_mid_gap_eV": null}, "structure": {"cell": {"a": 7.144, "b": 16.285, "c": 6.611, "beta": 105.28}, "sites": [["Li", "4e", 0.0459, 0.03, 0.1705], ["Li", "4e", 0.0609, 0.7049, 0.0457], ["Li", "4e", 0.1936, 0.5347, 0.0557], ["Li", "4e", 0.2154, 0.2058, 0.8657], ["Li", "4e", 0.3643, 0.0531, 0.9166], ["Li", "4e", 0.4291, 0.0037, 0.3236], ["Ho", "4e", 0.4194, 0.6903, 0.8475], ["B", "4e", 0.0599, 0.6155, 0.6892], ["B", "4e", 0.2147, 0.1213, 0.5001], ["B", "4e", 0.4145, 0.6354, 0.3381], ["O", "4e", 0.0363, 0.0884, 0.4141], ["O", "4e", 0.0782, 0.6987, 0.7292], ["O", "4e", 0.1076, 0.0788, 0.9241], ["O", "4e", 0.2237, 0.5685, 0.7711], ["O", "4e", 0.2409, 0.2032, 0.5581], ["O", "4e", 0.3526, 0.6854, 0.1648], ["O", "4e", 0.3818, 0.0744, 0.5401], ["O", "4e", 0.4104, 0.5525, 0.3238], ["O", "4e", 0.491, 0.674, 0.5289]], "relaxed_in": "r²SCAN", "starting_structure": "a measured one from the Crystallography Open Database"}, "ground_state": {"method": "r²SCAN", "program": "our DFT code", "energy_above_hull_meV_per_atom": 2, "magnetic_order_without_4f_moments": "none"}, "notes_on_the_results": {"notes": ["Charges from +3 to −1 were calculated, in a supercell of 228 atoms whose images lie 10.9 Å apart. There, at one mean-value k-point, away from Γ, VASP relaxed 35 defect structures with PBEsol, and then, with r²SCAN, the best at each charge that the defect held. A relaxation stops, often at its first step in the second functional, once it is predicted to gain under 4 meV more in the first or 8 meV in the second, and that gain is counted. One that runs out of steps may have up to 50 meV left. The size correction (after Kumagai and Oba) uses a static permittivity of 6.9 to 9.0 by axis. Of the six sites that Li has, only three were calculated.", "The band edges are HSE06's, by our DFT code, 6.6 eV apart. Aligned by the mean electrostatic potential, HSE06's valence-band top lies 0.84 eV below r²SCAN's, and its conduction-band bottom 0.33 eV above r²SCAN's, whose gap is 5.42 eV with the supercell's settings. The 4f electrons of Ho are held in the core, so any band edge, level or trapping that they would bring is left out. Unless it is said below, a deep level stays put while those edges move, so its depth changes by that edge's shift.", "The defect's levels aren't settled, since at a charge of +2 a run didn't finish or didn't settle.", "The study goes on without counting those runs of the defect, so none of the numbers below is settled. As the Fermi level rises through the gap, the defect's charge goes from +3 to +2, then +1, then 0, then −1. (+3/+2) lies 0.45 eV above the valence-band top and 6.14 eV below the conduction-band bottom. (+2/+1) lies 2.31 eV above the valence-band top and 4.28 eV below the conduction-band bottom. (+1/0) lies 4.50 eV above the valence-band top and 2.09 eV below the conduction-band bottom. (0/−1) lies 5.60 eV above the valence-band top and 0.99 eV below the conduction-band bottom.", "At a charge of +3, with two unpaired electrons and 92% of the atoms' spin on one Cr, it has 5 O at 1.76 to 2.02 Å, where Li had 5 O at 1.93 to 2.28 Å. At a charge of +2, with three unpaired electrons and 96% of the atoms' spin on one Cr, it has 5 O at 1.88 to 1.99 Å, where Li had 5 O at 1.93 to 2.28 Å. At a charge of +1, with four unpaired electrons and 97% of the atoms' spin on one Cr, it has 5 O at 1.99 to 2.47 Å, where Li had 5 O at 1.93 to 2.28 Å. At a charge of 0, with five unpaired electrons and 93% of the atoms' spin on one Cr, it has 4 O at 2.00 to 2.43 Å, where Li had 5 O at 1.93 to 2.28 Å (of which 1 O is now 3.09 Å away), and lies 0.8 Å off the site. At a charge of −1, with four unpaired electrons and 90% of the atoms' spin on one Cr, it has 3 O at 1.95 to 2.21 Å and 1 B at 2.29 Å, where Li had 5 O at 1.93 to 2.28 Å (of which 2 O are now 2.54 to 3.19 Å away), and lies 0.8 Å off the site.", "Formation energy, not settled: 1.17 eV with the Fermi level in mid-gap (−4.88 eV at the valence-band top and 1.39 eV at the conduction-band bottom), under the conditions of growth that favour the defect most, with chemical potentials, counted from the elements at 0 K, of −0.16 eV for Cr and −1.28 eV for Li, in equilibrium with solid Li₃BO₃ from the Materials Project, solid CrB from the Materials Project, solid LiBO₂ from the Materials Project and solid LiCrO₂ from the Materials Project. Where the energy is below zero, the defect would form until it had moved the Fermi level. These energies put the crystal 2 meV per atom above its competing phases of other formulas, which is within the functional's error, so it is taken as level with them, which narrows the chemical potentials' range or fixes them.", "At a charge of +2 the defect can capture an electron from the conduction-band bottom, which frees 4.28 eV. Its luminescence isn't settled, since its levels aren't, so these numbers are only for information. The atoms then move, by 3.5 amu^½ Å in mass-weighted distance, and give 1.65 eV to phonons, so the emission peaks at 2.63 eV. Of that relaxation, 0.36 eV is the correction for the cell's size, mostly for the ions' polarisation beyond it. The motion and its forces are only those within the cell. By the forces that set off that motion, the phonons' mean energy is 82 meV, and so the Huang–Rhys factor is 20. That makes the band 0.87 eV wide at half its height in the cold, and 0.90 eV at 300 K. The two states' parabolas cross 1.0 eV up, which is the classical barrier to capture without light. Any error in HSE06's gap passes into these energies.", "At a charge of +3, +2, +1 and −1 at least one starting structure didn't settle, or rearranged the whole cell, and is left out. It didn't settle on every site, so a lower one may have been missed. Where Cr has a partly filled d or f shell, its levels are less sure, since r²SCAN misplaces such a shell."]}, "run_times": {"this_property": ["Our DFT code, r²SCAN single point (76 atoms, 16 k-points): 13 s on 16 vCPUs (AMD EPYC).", "Our DFT code, HSE06 single point (76 atoms, 10 k-points): 3.0 min on 32 vCPUs (AMD EPYC).", "Our DFT code, r²SCAN single point with band energies (76 atoms, 24 k-points, bands at 4 k-points): 19 s on 16 vCPUs (AMD EPYC).", "Our DFT code, r²SCAN DFPT Γ-point phonons, permittivity and Born charges with their ground state (76 atoms, 16 k-points): 1.8 h on 16 vCPUs (AMD EPYC).", "pydefect, finite-size charge corrections, 28 runs: 3 to 6 s each on 4 vCPUs, summing to 1.8 min.", "Its runs, timed or not, include those on the perfect crystal, and any on an element, but not those behind its hull of competing phases."]}}